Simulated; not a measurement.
{"formula": "CsNb(PO4)2", "space_group": "C2/m", "property": "Seebeck coefficient against doping and temperature", "of": {"carriers": "electrons"}, "method": {"name": "Boltzmann equation at a constant relaxation time, on HSE06's bands with spin–orbit coupling, as our own script fitted them to its levels and r²SCAN's", "program": "The DFT code and BoltzTraP2 26.3.1", "known_error": "In our only tests with gaps over 1 eV in r²SCAN, on three oxides and TiCoSb, whose gaps reach 2.2 eV, it fell short of all 14 measured coefficients, typically by a third. Our checks add no k-points between the lines that a note describes, so a value can occasionally be off by several times what they show, above all where many bands cross near an edge, as in a supercell."}, "notes": ["Each mass is that of one parabolic band with as many electrons and the same conductivity or Seebeck coefficient.", "While one sign of carrier conducts, the coefficient depends on how the relaxation time changes with energy, and not on its length. The second set of values has scattering in proportion to the density of states, which in doped crystals missed measurements by more, nearly always falling short, and sometimes had the wrong sign.", "Doping only moves the Fermi level in the static crystal's bands, which is crude at 10²¹ per cm³. Phonon drag and polarons are left out, and whether the crystal can be so doped or so heated isn't calculated.", "The remaining notes are on the crystal's structure and ground state.", "In a wide-gap oxide of Ti, V, Nb, Ta, Mo or W, the gap in r²SCAN is typically 0 to 15% below the measured edge of absorption, by our tests."], "caution": "Some of these results are doubtful; see the notes after them.", "values": {"net_doping_per_cm3": [1e+18, 1e+19, 1e+20, 1e+21], "seebeck_coefficient_microvolt_per_K": {"300 K": [-600, -402, -213, -83], "600 K": [-702, -504, -309, -135], "900 K": [-755, -556, -360, -172]}, "seebeck_coefficient_with_scattering_by_density_of_states_microvolt_per_K": {"300 K": [-548, -350, -161, -41], "600 K": [-636, -438, -244, -80], "900 K": [-692, -494, -297, -117]}, "seebeck_coefficient_by_axis_microvolt_per_K": {"best conducting": {"300 K": [-610, -412, -224, -91], "600 K": [-710, -512, -316, -133], "900 K": [-754, -556, -358, -165]}, "second": {"300 K": [-576, -378, -184, -36], "600 K": [-675, -477, -284, -143], "900 K": [-760, -562, -368, -202]}, "third": {"300 K": [-518, -320, null, null], "600 K": [null, null, null, null], "900 K": [null, null, null, null]}}, "conductivity_over_relaxation_time_1e18_per_ohm_m_s": {"300 K": [0.018, 0.18, 1.7, 14], "600 K": [0.015, 0.15, 1.4, 12], "900 K": [0.012, 0.12, 1.2, 11]}, "conductivity_over_relaxation_time_by_axis_1e18_per_ohm_m_s": {"best conducting": {"300 K": [0.038, 0.38, 3.8, 36], "600 K": [0.034, 0.34, 3.4, 31], "900 K": [0.029, 0.29, 2.9, 26]}, "second": {"300 K": [0.014, 0.14, 1.3, 5.9], "600 K": [0.0089, 0.088, 0.84, 5.9], "900 K": [0.007, 0.07, 0.68, 5.9]}, "third": {"300 K": [0.00085, 0.0082, null, null], "600 K": [null, null, null, null], "900 K": [null, null, null, null]}}, "fermi_level_above_the_conduction_band_bottom_eV": {"300 K": [-0.12, -0.06, 0.01, 0.13], "600 K": [-0.29, -0.18, -0.05, 0.11], "900 K": [-0.5, -0.32, -0.14, 0.07]}, "conductivity_mass_in_electron_masses": {"300 K": [1.6, 1.6, 1.7, 2.0], "600 K": [1.9, 1.9, 2.0, 2.3], "900 K": [2.3, 2.3, 2.4, 2.6]}, "seebeck_mass_in_electron_masses": {"300 K": [2.3, 2.3, 2.3, 2.9], "600 K": [2.5, 2.5, 2.5, 2.6], "900 K": [2.5, 2.5, 2.5, 2.5]}, "highest_power_factor_over_relaxation_time_1e10_W_per_m_K2_s": {"300 K": 10, "600 K": 23, "900 K": 31}, "doping_at_that_power_factor_per_cm3": {"300 K": 7e+20, "600 K": 7e+20, "900 K": 1e+21}, "seebeck_coefficient_at_that_power_factor_microvolt_per_K": {"300 K": -99, "600 K": -156, "900 K": -172}, "with_a_coefficient_of_at_least_100_microvolt_per_K": {"highest_power_factor_over_relaxation_time_1e10_W_per_m_K2_s": {"300 K": 10}, "doping_at_that_power_factor_per_cm3": {"300 K": 7e+20}, "seebeck_coefficient_at_that_power_factor_microvolt_per_K": {"300 K": -101}}, "gap_of_these_bands_eV": 4.25}, "structure": {"cell": {"a": 8.737, "b": 5.26, "c": 8.863, "beta": 93.48}, "sites": [["Cs", "2a", 0, 0, 0], ["Nb", "2c", 0, 0, 0.5], ["P", "4i", 0.3569, 0, 0.6924], ["O", "4i", 0.2114, 0, 0.5811], ["O", "4i", 0.322, 0, 0.8535], ["O", "8j", 0.0482, 0.264, 0.3517]], "relaxed_in": "r²SCAN", "starting_structure": "a measured one from the Crystallography Open Database"}, "ground_state": {"method": "r²SCAN", "program": "dft", "energy_above_hull_meV_per_atom": 0, "magnetic_order": "none"}, "notes_on_the_results": {"notes": ["The bands are r²SCAN's, corrected by a fit to HSE06's own levels at 53 k-points. Near the edges the fit misses a point that is left out of it by about 1 meV, on average.", "The bands have a gap of 4.25 eV, against a gap of 3.18 eV in r²SCAN with spin–orbit coupling.", "Within 0.3 eV of their bottom, the conduction bands have minima at Γ (one valley), at the zone-boundary point k = (1, 0, 0) (one valley, 0.10 eV higher) and at Γ (one valley, 0.21 eV higher). Here k is in the reciprocal axes of the conventional cell. Valleys with a barrier of under 15 meV between them count as one. Where two bands cross, the interpolation can make the crossing look like a valley.", "The sums count the calculated bands' states within 1.2 eV of the band edges, with BoltzTraP2's limit on the Fermi function's argument (fd._FD_XMAX) set to 60. For the second set, our script finds the mean squared velocity at each energy in bins of 0.005 meV, on up to eight randomly shifted k-meshes.", "BoltzTraP2 interpolated the bands from 449 k-points that symmetry leaves distinct, and misses further points near the edges by about 1 meV. The crystal's lattice planes lie up to 8.8 Å apart, so each k-point near a band edge was put on a line of 12 across the zone, at right angles to those planes. As a check, the sums were repeated with lines of half as many, and with a Fourier series that is smoother from one line to the next, each time with other random shifts. That changes the given tables of Seebeck coefficients and conductivities by 1% or less, with a coefficient's size taken as at least 86 μV/K and at most 500. The values along an axis are null wherever it conducts under 2% as well as the best, since the fit's errors of a few meV can exceed the bands' own dispersion along it.", "The values without an axis are for grains of all orientations side by side. In so low a symmetry the axes are the conductivity's principal ones, which are found anew at each doping and temperature. It can conduct under 5% as well along the third as it does at best, so the coefficient there is of little use.", "The highest power factor is sought among the dopings of 10¹⁷ to 10²¹ per cm³ that give the coefficient the carriers' own sign, and leave the Fermi level within 0.5 eV of the gap. At 900 K it is still rising at one of those limits. At 300 K its coefficient is under 100 μV/K in size, so the carriers' own conduction of heat would leave a poor thermoelectric."]}, "run_times": {"this_property": ["r²SCAN+SOC single point with band energies, 6 runs (12 atoms, 50 k-points): from 8 s (bands at 13 k-points) to 29 s (bands at 127 k-points) on 16 vCPUs (Intel Xeon), summing to 84 s.", "Gaussian-process model of a hybrid's correction to the bands, 3 runs: 1 to 2 s each on 4 vCPUs (Intel Xeon), summing to 4 s.", "HSE06+SOC single point with band energies, 2 runs (12 atoms, 24 k-points, light settings): 75 s (bands at 19 k-points) and 94 s (bands at 23 k-points) on 16 vCPUs (Intel Xeon).", "r²SCAN+SOC single point with band energies, 2 runs (12 atoms, 50 k-points, bands at 142 k-points): 55 to 61 s each on 16 vCPUs (Intel Xeon).", "BoltzTraP2, band interpolation and Boltzmann transport, 3 runs (12 atoms, 9 bands): from 26 s to 26 s (both of those: 449 irreducible k-points) on 4 vCPUs (AMD EPYC), summing to 78 s.", "BoltzTraP2, band interpolation and search for valleys (12 atoms, 9 bands, 171 irreducible k-points): 3 s on 4 vCPUs (AMD EPYC).", "Together these used 1.7 vCPU-hours."]}}